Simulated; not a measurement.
{"formula": "Y2Ni4Sn3", "space_group": "Cmce", "property": "orbital make-up of the electronic states", "method": {"name": "r²SCAN, with Löwdin's projections of the states", "program": "our DFT code", "known_error": "In our tests on 61 crystals, our DFT code and VASP agreed within 0.05 eV on a centre and 1 point on a share nine times in ten, but another choice of orbitals often changes a share by 10 to 60% of itself, and typically moves a centre by 0.1 eV, or by 0.3 for an early metal's d and 0.7 for a metal's p."}, "notes": ["Our DFT code projects the states on free atoms' orbitals, made orthogonal by Löwdin's method, and our own script averages over energy, so counts and shares are approximate.", "A shell's centre is the mean energy of the middle 80% of its filled states, over all its element's atoms, and its marks are the means around their 10% and 90% points. Its count includes its share of the bonds, so a formally empty shell has one too.", "Energies are from the Fermi level, and states are counted down to −12 eV, or −17 for Y 4d, Sn 5s and Sn 5p. A shell may have gaps between its marks, so its centre is a mean and needn't be a level. Weight in a distant band can pull a mark far out, and the centre too.", "Densities of states are of both spins, and are converged to about 5%, except beside narrow peaks and in dips. Those at the Fermi level are averaged over about 0.1 eV, so beside a steep edge they take in its tail.", "The rest of the states lies in shells that aren't named, such as most elements' outer s, or in no orbital, as between the atoms. Most metals' empty p shells aren't projected on, so their neighbours' counts and shares take in part of that weight.", "The d shell of Y is wide enough to take in part of the neighbours' states, so its weight in the filled states and at the Fermi level can be too high.", "These states are calculated without spin–orbit coupling, which would split Sn 5p."], "structure": {"cell": {"a": 5.885, "b": 15.902, "c": 6.914}, "sites": [["Y", "8f", 0, 0.1025, 0.4137], ["Ni", "8e", 0.25, 0.4257, 0.25], ["Ni", "8f", 0, 0.1636, 0.0085], ["Sn", "4a", 0, 0, 0], ["Sn", "8e", 0.25, 0.2615, 0.25]], "relaxed_in": "r²SCAN", "starting_structure": "a calculated one from the Alexandria database"}, "values": {"filled_shells": {"Y 4d": {"electrons_per_atom": 2.2, "centre_eV": -2.59, "lower_mark_eV": -6.7, "upper_mark_eV": -0.5}, "Ni 3d": {"electrons_per_atom": 8.9, "centre_eV": -1.91, "lower_mark_eV": -3.1, "upper_mark_eV": -0.9}, "Sn 5s": {"electrons_per_atom": 1.4, "centre_eV": -8.19, "lower_mark_eV": -10.3, "upper_mark_eV": -3.6}, "Sn 5p": {"electrons_per_atom": 3.0, "centre_eV": -3.55, "lower_mark_eV": -6.6, "upper_mark_eV": -0.9}}, "states_at_the_fermi_level_per_eV_per_atom": 0.49, "mean_states_per_eV_per_atom_in_ranges_from_the_fermi_level": {"−1.5 to 0 eV": 0.98, "−0.3 to 0 eV": 0.58, "0 to 0.3 eV": 0.46, "0 to 1.5 eV": 0.54}, "shares_at_the_fermi_level_percent": {"Ni 3d": 42, "Y 4d": 25, "Sn 5p": 18, "Sn 5s": 3, "the rest": 12}, "states_at_the_fermi_level_per_eV_per_atom_of_its_element": {"Y 4d": 0.55, "Ni 3d": 0.46, "Sn 5s": 0.041, "Sn 5p": 0.27}}, "ground_state": {"method": "r²SCAN", "program": "our DFT code", "energy_above_hull_meV_per_atom": 89, "magnetic_order": "none"}, "notes_on_the_results": {"notes": ["Within 1.5 eV of the Fermi level the density of states, per eV and atom and averaged over about 0.1 eV, is highest (2.70) at the lower end of that range. Within 1.5 eV of the Fermi level it is lowest (0.40) at the upper end of that range."]}, "run_times": {"this_property": ["Our DFT code, r²SCAN single point with density of states (18 atoms, 245 k-points, 1,440-point k-mesh for the density of states): 2.2 min on 16 vCPUs (Intel Xeon)."]}}